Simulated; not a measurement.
{"formula": "Ca2AsPO7", "space_group": "Cm", "property": "refractive index and optical absorption", "method": {"name": "r²SCAN by independent particles, moved to HSE06's gap, without excitons, local fields, phonons or spin–orbit coupling", "program": "dft", "known_error": "In our tests on 54 crystals with direct gaps over 1.2 eV, it missed the refractive index measured below the gap by 3% on average, while Abbe numbers were about a quarter too high, and absorption near the edge was often only half the measured."}, "notes": ["The onsets share the error of HSE06's gap. In our tests on 19 crystals other than halides to which it gave over 6 eV, HSE06 missed the measured gap, mostly an edge of absorption, by 0.65 eV on average, and was usually too narrow.", "The remaining notes are on the crystal's structure and ground state.", "The gap in r²SCAN is typically 20 to 30% too narrow, by our tests."], "values": {"refractive_index_at_long_wavelengths": 1.65, "electronic_permittivity": 2.71, "refractive_index_at_589_nm": 1.66, "refractive_index_at_589_nm_by_polarisation": {"at 23° from c": 1.64, "at 34° from a": 1.67, "along b": 1.67}, "birefringence_at_long_wavelengths": 0.023, "birefringence_at_589_nm": 0.024, "abbe_number": 65, "onset_of_direct_absorption_at_1_per_μm_eV": 6.56, "onset_above_band_gap_eV": 0.34, "onset_of_direct_absorption_at_10_per_μm_eV": 7.45, "direct_absorption_at_589_nm_per_μm": 0, "efficiency_of_an_ideal_solar_cell_0.5_μm_thick_by_direct_absorption_percent": 0.0}, "structure": {"cell": {"a": 6.946, "b": 9.217, "c": 4.781, "beta": 100.84}, "sites": [["Ca", "4b", 0, 0.1928, 0], ["As", "2a", 0.2847, 0, 0.5874], ["P", "2a", 0.7253, 0, 0.4142], ["O", "2a", 0.148, 0, 0.2635], ["O", "2a", 0.5294, 0, 0.5433], ["O", "2a", 0.8857, 0, 0.6808], ["O", "4b", 0.2276, 0.363, 0.2344], ["O", "4b", 0.2668, 0.1523, 0.7683]], "relaxed_in": "r²SCAN", "starting_structure": "a calculated one from the Open Quantum Materials Database"}, "ground_state": {"method": "r²SCAN", "program": "dft", "energy_above_hull_meV_per_atom": 25, "magnetic_order": "none"}, "notes_on_the_results": {"notes": ["Every transition is moved up by 1.23 eV, which makes the least direct gap 6.45 eV, as in HSE06. The band gap in HSE06 is 6.22 eV, and without phonons nothing is absorbed between the two.", "The transition across r²SCAN's least direct gap, at Γ, is weak: its Kane energy 2|p|²/m is 0.93 eV, as a mean over polarisations. The first transition at that point whose mean Kane energy is 1 eV or more lies 0.75 eV higher.", "Some polarisation reaches 1 per μm at 6.46 eV, and at 7.06 eV all of them do, a spread of 0.60 eV. The first polarisation lies at 38° from a and the last at 40° from c, 82° apart.", "Up to 13 eV, the mean ε₂, smoothed, has peaks of 1.1 at 8.0 eV, 3.3 at 10.3 eV and 4.3 at 11.4 eV."]}, "run_times": {"this_property": ["HSE06 single point with band energies (11 atoms, 36 k-points, bands at 5 k-points): 30 s on 16 vCPUs (AMD EPYC).", "r²SCAN single point with independent-particle optics, 2 runs (11 atoms, 120 k-points): 22 s (1 k-point for the optics, 32 empty bands) and 3.4 min (43 empty bands) on 4 vCPUs (AMD EPYC).", "Together these used 23 vCPU-minutes."]}}